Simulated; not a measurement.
{"formula": "Ba4Sb4Se11", "space_group": "Pnnm", "property": "band gap", "method": {"name": "HSE06, without phonons or spin–orbit coupling, but for the values that name the coupling", "program": "dft", "known_error": "In our tests on 150 semiconductors to which it gave 1 to 4 eV, HSE06 missed the measured gap by 0.3 eV on average, and was up to about 1 eV too narrow in ionic ones."}, "notes": ["HSE06's band edges were sought on its k-mesh, at points where the ground state's bands lie at or near their edges, and where its own levels pointed to a narrower gap. So a place that symmetry doesn't fix is usually taken from those bands, and is only rough.", "The change that spin–orbit coupling makes to the gap is from HSE06 made self-consistent with it.", "In our tests on 16 gaps under 4 eV, HSE06 with the coupling was 0.2 eV narrower than measured on average, and it can be 1 eV narrower in an ionic crystal.", "Coordinates of k are in the reciprocal axes of the conventional cell."], "values": {"band_gap_eV": 1.7, "gap_type": "direct", "valence_top_at": "near k = (0, 0, 0.21)", "conduction_bottom_at": "near k = (0, 0, 0.21)", "least_direct_gap_eV": 1.7, "band_gap_with_spin_orbit_eV": 1.63, "least_direct_gap_with_spin_orbit_eV": 1.63}, "structure": {"cell": {"a": 8.901, "b": 28.017, "c": 9.232}, "sites": [["Ba", "8h", 0.0693, 0.2089, 0.2479], ["Ba", "8h", 0.1501, 0.5597, 0.2469], ["Sb", "4g", 0.0352, 0.9271, 0], ["Sb", "4g", 0.1365, 0.3388, 0], ["Sb", "4g", 0.3702, 0.8433, 0], ["Sb", "4g", 0.4178, 0.4361, 0], ["Se", "4e", 0, 0, 0.2991], ["Se", "4g", 0.1023, 0.4707, 0], ["Se", "4g", 0.1996, 0.1269, 0], ["Se", "4g", 0.2249, 0.765, 0], ["Se", "4g", 0.294, 0.2616, 0], ["Se", "4g", 0.3485, 0.6184, 0], ["Se", "4g", 0.3953, 0.9733, 0], ["Se", "8h", 0.0401, 0.6757, 0.2209], ["Se", "8h", 0.1795, 0.8838, 0.2052]], "relaxed_in": "r²SCAN+rVV10", "starting_structure": "a calculated one from the Materials Project"}, "ground_state": {"method": "r²SCAN+rVV10", "program": "dft", "energy_above_hull_meV_per_atom": 0, "band_gap_eV": 1.35, "band_gap_with_spin_orbit_eV": 1.29, "magnetic_order": "none"}, "run_times": {"this_property": ["HSE06 single point with band energies, 2 runs (76 atoms, 4 k-points): 2.0 min (bands at 3 k-points) and 3.1 min (bands at 2 k-points) on 32 vCPUs (Intel Xeon).", "HSE06+SOC single point with band energies (76 atoms, 4 k-points, bands at 2 k-points): 22 min on 32 vCPUs (AMD EPYC).", "Together these used 15 vCPU-hours."]}}